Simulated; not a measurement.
{"material": "amorphous SiO₂/largely crystalline HfO₂ with an oxide layer of 75% Dy and 25% Ca", "family": "dipole layers between amorphous silica and largely crystalline hafnia", "design": {"dopant": "Ca", "codopant": "Dy", "share": 75}, "added_cations_1e14_per_cm2": {"Ca": 1.81, "Dy": 5.44}, "method": "Learned potentials made this structure. NEP89 quenched the two films, and PET-MAD relaxed them, and then, with every mass set to 25 u, melted the middle of the stack at 5000 K, held it at 3200 K for 4.5 ps, cooled it to 1400 K in 9 ps and then to 100 K, and relaxed it. r²SCAN in our DFT code at 500 eV (PAW, Γ point, dipole correction) then relaxed it for up to 12 steps, towards 0.12 eV/Å. Atoms tagged 0 stayed where the potentials put them, and those tagged 2 moved as one body. The undoped stacks' and crystalline oxides' values were calculated beforehand in our DFT code, with the same PAW files. A threshold shift is the vacuum step of a blank, which is the same stack with a layer of HfO₂, less this stack's. The learned potential is poor for open 4f shells, so it melted Y in place of Dy, and only the DFT relaxation tells the two apart. There Dy is trivalent, with its 4f electrons held in the core, so their levels are left out of the gap.", "check_against_measurements": "This method missed its check: for six elements, differences between mean shifts were 0.32 V off, where 0.25 was allowed and predicting no change gives 0.44. That supports a large change's direction, and not its size. The other quantities are unchecked. No measured shift was compared for Ca. Measured with Dy alone, in other stacks: about −0.25 V from a 1 nm cap, of which an unknown share reached the interface (Van Elshocht et al., Journal of Vacuum Science and Technology B 27, 209, 2009).", "limits": "There is no silicon channel, gate metal or fixed charge, and the layer was put at the interface by hand. The potentials have no explicit long-range electrostatics. PET-MAD's energies favour large dipoles more than r²SCAN's do, so it probably exaggerates differences between layers. The slab's free faces can set its gap. The melt's height is fixed by an assumed volume for each oxide, which the added thickness mostly repeats.", "note": "This is one small glass. Its step scatters from glass to glass by 0.6 to 1.2 V, depending on the layer, so only the mean of many is a prediction. A state's shares are as our DFT code divides it among the atoms, and another division would give other shares.", "caution": "Some of these results are doubtful; see the notes after them.", "zero_of_the_shifts": "The blank only adds HfO₂ to HfO₂, which should shift nothing, yet its vacuum step lies 0.26 ± 0.05 V from that of the stack with no layer, for an unknown cause. So the zero of these shifts is unsure by about that much, and those from the blank were mostly more negative than the measured ones.", "threshold_shift_of_all_cells_V": {"mean": -0.595, "standard_error": 0.078, "cells": 128, "mean_from_the_stack_with_no_layer": -0.33}, "r2SCAN": {"vacuum_step_hafnia_less_silica_eV": -0.773, "slab_gap_eV": 4.419, "highest_filled_state_shares": {"Si": 0.0, "O": 0.95, "Hf": 0.05, "Dy": 0.0, "Ca": 0.0}, "lowest_empty_state_shares": {"Si": 0.04, "O": 0.54, "Hf": 0.2, "Dy": 0.2, "Ca": 0.02}, "threshold_shift_V": -0.767, "largest_force_left_eV_per_angstrom": 0.07, "dopants": {"Ca": {"effective_coordination_number": 5.56, "oxygen_bond_angstrom": 2.442, "share_of_its_oxygens_on_Si": 0.67, "share_of_its_oxygens_on_Hf": 0.25}, "Dy": {"effective_coordination_number": 4.94, "oxygen_bond_angstrom": 2.243, "share_of_its_oxygens_on_Si": 0.6, "share_of_its_oxygens_on_Hf": 0.36}}, "Si_O_Si_bridges": 40, "oxygens_on_one_Si": 16, "O_O_bonds": 0}, "structure_from_the_learned_potentials": {"cell_angstrom": [10.5, 10.5, 30.0], "elements": "Si O Si O O O O Si Si Si O Si Si O O O O O Si O O O Si Si O O Si O O Si Si O Si O O O O O Si O O Si O O O O O Si Si O O O O Si Si O O O O O O Si Si O O O O Si O Si O O O Hf Hf O Hf Hf O Hf Hf O O O O O O O O O Hf Hf Hf O O O O O O O Hf Hf Hf Hf O O O O Hf O O O Hf O O Hf O O O O O Hf O O O O O Hf O O O O Hf O Hf Hf Hf Hf O O O O O Hf Dy O Dy Dy O O Ca O O O O Dy O Ca O Dy O O Dy", "tags": "1111100100001101100111010101011000010011100001010010110000011100101110112221112112112111112221111212111212121111121222121121221211121111121112211111111111111111111", "positions_angstrom": [[6.435, 6.701, 10.09], [1.957, 10.398, 15.344], [2.371, 5.9, 12.308], [4.823, 1.975, 13.256], [7.124, 0.163, 10.038], [4.228, 0.771, 6.381], [3.615, 0.023, 8.736], [10.322, 6.205, 10.541], [8.544, 1.323, 6.497], [1.654, 8.799, 7.002], [7.317, 7.693, 6.478], [6.32, 3.353, 6.533], [9.866, 8.639, 12.233], [7.476, 3.031, 10.286], [10.498, 6.438, 8.922], [6.728, 5.808, 11.386], [9.78, 8.203, 13.781], [3.289, 8.769, 6.832], [4.272, 9.977, 7.351], [6.588, 8.207, 10.776], [3.382, 0.102, 12.066], [6.845, 8.12, 13.959], [1.027, 1.058, 6.213], [5.998, 2.881, 9.656], [3.034, 5.487, 8.398], [5.081, 1.819, 10.594], [7.544, 6.204, 7.121], [9.479, 7.51, 11.126], [8.376, 9.32, 8.362], [5.969, 1.892, 14.42], [5.869, 4.788, 15.598], [3.107, 3.1, 7.507], [0.102, 6.146, 7.343], [7.594, 2.522, 5.949], [7.888, 10.376, 6.081], [6.104, 5.225, 14.065], [9.104, 5.886, 6.814], [1.35, 9.315, 8.543], [4.757, 0.982, 11.948], [9.67, 0.678, 10.253], [1.209, 6.46, 11.327], [2.081, 4.222, 8.043], [1.308, 1.248, 7.818], [0.946, 4.78, 7.035], [2.177, 1.953, 5.434], [1.232, 1.236, 13.049], [8.712, 1.345, 8.142], [7.038, 9.662, 11.284], [7.343, 9.203, 7.082], [6.665, 4.953, 6.541], [4.514, 5.103, 16.398], [1.139, 9.95, 5.954], [5.905, 10.309, 12.249], [3.964, 5.355, 9.768], [8.544, 0.18, 9.266], [5.803, 9.532, 7.473], [6.145, 2.661, 8.012], [0.892, 7.412, 6.693], [7.179, 6.339, 8.7], [8.466, 9.632, 12.119], [1.23, 3.644, 9.275], [0.975, 1.033, 14.672], [2.012, 0.276, 8.93], [4.918, 3.121, 5.696], [3.282, 5.046, 11.211], [10.025, 1.533, 5.852], [1.711, 0.862, 10.388], [1.746, 0.23, 11.891], [5.09, 4.219, 9.624], [3.613, 2.255, 6.207], [4.812, 6.751, 9.853], [8.379, 8.792, 16.09], [2.036, 9.637, 22.717], [9.042, 7.966, 23.847], [0.303, 5.529, 22.239], [0.302, 3.619, 21.239], [8.975, 2.623, 21.642], [9.004, 2.632, 17.974], [9.052, 4.54, 22.744], [3.675, 6.311, 17.778], [5.559, 7.733, 20.148], [7.293, 6.721, 23.975], [5.73, 0.554, 15.355], [7.154, 5.482, 16.373], [5.541, 1.574, 23.421], [5.284, 10.334, 18.032], [8.947, 6.914, 18.286], [7.289, 3.687, 21.146], [2.168, 4.619, 17.899], [5.255, 2.008, 19.508], [3.784, 0.238, 23.254], [7.285, 0.238, 23.266], [5.54, 7.974, 23.84], [3.999, 9.036, 20.202], [3.802, 3.648, 21.234], [0.236, 1.399, 17.7], [0.373, 8.941, 20.617], [3.795, 9.16, 24.557], [1.755, 7.166, 18.308], [9.043, 1.57, 23.437], [0.328, 0.338, 19.518], [1.832, 2.645, 17.473], [3.749, 0.511, 19.434], [3.803, 5.532, 22.237], [2.069, 9.899, 18.873], [2.042, 1.574, 23.419], [7.275, 8.768, 19.94], [2.031, 7.067, 22.04], [7.431, 5.457, 18.466], [3.751, 1.049, 21.399], [9.989, 0.44, 14.922], [9.178, 4.474, 18.905], [2.047, 2.676, 21.634], [5.553, 4.546, 22.734], [2.081, 1.96, 19.515], [0.282, 0.236, 23.264], [5.533, 7.066, 22.035], [3.793, 6.719, 23.978], [7.425, 1.868, 13.786], [0.288, 9.156, 24.566], [5.67, 6.751, 18.377], [5.777, 1.923, 17.568], [7.282, 9.159, 24.566], [0.261, 6.314, 20.223], [2.052, 4.544, 22.736], [0.293, 6.715, 23.984], [7.255, 6.225, 20.336], [7.308, 5.53, 22.237], [0.401, 1.061, 21.442], [9.219, 1.812, 19.722], [9.612, 4.788, 10.878], [5.542, 9.639, 22.705], [0.416, 4.599, 14.961], [9.518, 9.536, 18.661], [0.26, 5.641, 18.121], [9.201, 7.888, 20.1], [5.61, 2.609, 21.584], [2.039, 7.969, 23.846], [3.742, 7.911, 16.682], [10.455, 3.827, 16.939], [7.265, 1.225, 21.524], [9.046, 7.063, 22.039], [9.036, 9.633, 22.72], [2.107, 7.996, 20.109], [3.908, 9.945, 16.193], [7.659, 1.18, 17.298], [8.338, 6.838, 14.925], [7.977, 10.141, 14.364], [1.695, 5.026, 13.512], [6.98, 3.5, 18.087], [0.189, 8.954, 16.192], [3.336, 7.022, 12.928], [0.788, 9.41, 11.95], [3.613, 1.613, 17.298], [1.344, 2.52, 15.326], [7.5, 9.569, 17.878], [5.825, 3.084, 15.6], [7.809, 4.097, 12.383], [3.713, 6.423, 20.101], [9.834, 2.848, 9.771], [9.22, 4.827, 14.122], [0.125, 6.29, 16.101], [5.454, 6.959, 12.857]]}, "structure_after_r2SCAN": {"cell_angstrom": [10.5, 10.5, 30.0], "elements": "Si O Si O O O O Si Si Si O Si Si O O O O O Si O O O Si Si O O Si O O Si Si O Si O O O O O Si O O Si O O O O O Si Si O O O O Si Si O O O O O O Si Si O O O O Si O Si O O O Hf Hf O Hf Hf O Hf Hf O O O O O O O O O Hf Hf Hf O O O O O O O Hf Hf Hf Hf O O O O Hf O O O Hf O O Hf O O O O O Hf O O O O O Hf O O O O Hf O Hf Hf Hf Hf O O O O O Hf Dy O Dy Dy O O Ca O O O O Dy O Ca O Dy O O Dy", "tags": "1111100100001101100111010101011000010011100001010010110000011100101110112221112112112111112221111212111212121111121222121121221211121111121112211111111111111111111", "positions_angstrom": [[6.416, 6.76, 10.048], [1.875, 10.515, 15.222], [2.378, 5.997, 12.278], [4.762, 2.071, 13.15], [7.102, 0.209, 9.991], [4.228, 0.771, 6.381], [3.615, 0.023, 8.736], [10.315, 6.229, 10.534], [8.544, 1.323, 6.497], [1.654, 8.799, 7.002], [7.317, 7.693, 6.478], [6.32, 3.353, 6.533], [9.843, 8.699, 12.171], [7.471, 3.058, 10.269], [10.498, 6.438, 8.922], [6.711, 5.879, 11.339], [9.761, 8.308, 13.723], [3.289, 8.769, 6.832], [4.272, 9.977, 7.351], [6.541, 8.273, 10.716], [3.35, 0.142, 12.032], [6.814, 8.203, 13.83], [1.027, 1.058, 6.213], [5.996, 2.909, 9.639], [3.034, 5.487, 8.398], [5.048, 1.841, 10.52], [7.544, 6.204, 7.121], [9.465, 7.541, 11.094], [8.376, 9.32, 8.362], [5.927, 1.996, 14.286], [5.79, 4.881, 15.435], [3.107, 3.1, 7.507], [0.102, 6.146, 7.343], [7.594, 2.522, 5.949], [7.888, 10.376, 6.081], [6.028, 5.279, 13.898], [9.104, 5.886, 6.814], [1.35, 9.315, 8.543], [4.713, 1.034, 11.88], [9.666, 0.677, 10.255], [1.212, 6.51, 11.281], [2.081, 4.222, 8.043], [1.308, 1.248, 7.818], [0.946, 4.78, 7.035], [2.177, 1.953, 5.434], [1.173, 1.328, 12.933], [8.712, 1.345, 8.142], [6.997, 9.715, 11.239], [7.343, 9.203, 7.082], [6.665, 4.953, 6.541], [4.425, 5.207, 16.203], [1.139, 9.95, 5.954], [5.876, 10.379, 12.202], [3.975, 5.393, 9.75], [8.544, 0.18, 9.266], [5.803, 9.532, 7.473], [6.145, 2.661, 8.012], [0.892, 7.412, 6.693], [7.179, 6.339, 8.7], [8.436, 9.676, 12.045], [1.243, 3.647, 9.283], [0.9, 1.148, 14.553], [2.012, 0.276, 8.93], [4.918, 3.121, 5.696], [3.333, 5.146, 11.22], [10.025, 1.533, 5.852], [1.696, 0.917, 10.352], [1.718, 0.275, 11.843], [5.099, 4.256, 9.613], [3.613, 2.255, 6.207], [4.802, 6.802, 9.784], [8.323, 8.908, 15.945], [1.947, 9.744, 22.508], [8.953, 8.073, 23.638], [0.214, 5.636, 22.03], [0.217, 3.734, 21.036], [8.888, 2.738, 21.444], [8.928, 2.739, 17.793], [8.963, 4.647, 22.535], [3.597, 6.434, 17.574], [5.48, 7.837, 19.946], [7.204, 6.828, 23.766], [5.709, 0.646, 15.199], [7.068, 5.584, 16.198], [5.451, 1.68, 23.212], [5.199, 10.438, 17.852], [8.851, 7.019, 18.087], [7.201, 3.796, 20.938], [2.097, 4.738, 17.698], [5.175, 2.114, 19.333], [3.694, 0.345, 23.045], [7.195, 0.344, 23.057], [5.451, 8.081, 23.632], [3.926, 9.153, 20.011], [3.713, 3.767, 21.023], [0.163, 1.516, 17.515], [0.295, 9.056, 20.43], [3.706, 9.267, 24.348], [1.669, 7.286, 18.118], [8.954, 1.677, 23.228], [0.246, 0.452, 19.324], [1.773, 2.756, 17.311], [3.672, 0.617, 19.244], [3.714, 5.639, 22.028], [1.989, 10.014, 18.681], [1.953, 1.681, 23.21], [7.202, 8.872, 19.758], [1.942, 7.174, 21.831], [7.352, 5.566, 18.284], [3.654, 1.163, 21.2], [9.909, 0.578, 14.778], [9.089, 4.578, 18.723], [1.958, 2.786, 21.437], [5.464, 4.653, 22.525], [2.004, 2.077, 19.318], [0.193, 0.343, 23.055], [5.444, 7.173, 21.826], [3.703, 6.826, 23.769], [7.381, 2.001, 13.648], [0.199, 9.263, 24.357], [5.583, 6.858, 18.173], [5.712, 2.037, 17.406], [7.193, 9.266, 24.357], [0.165, 6.426, 20.018], [1.963, 4.651, 22.527], [0.204, 6.822, 23.775], [7.144, 6.334, 20.136], [7.219, 5.637, 22.028], [0.326, 1.175, 21.238], [9.136, 1.913, 19.532], [9.617, 4.809, 10.874], [5.453, 9.746, 22.496], [0.36, 4.709, 14.838], [9.45, 9.641, 18.461], [0.181, 5.752, 17.948], [9.131, 8.001, 19.902], [5.522, 2.723, 21.387], [1.95, 8.076, 23.637], [3.676, 8.036, 16.491], [10.386, 3.94, 16.779], [7.178, 1.332, 21.317], [8.956, 7.17, 21.83], [8.947, 9.74, 22.511], [2.036, 8.125, 19.912], [3.85, 10.073, 16.01], [7.587, 1.28, 17.137], [8.304, 6.946, 14.826], [7.923, 10.244, 14.245], [1.712, 5.102, 13.457], [6.894, 3.614, 17.905], [0.137, 9.055, 16.075], [3.284, 7.161, 12.895], [0.775, 9.451, 11.89], [3.549, 1.723, 17.115], [1.276, 2.633, 15.174], [7.418, 9.681, 17.707], [5.763, 3.182, 15.458], [7.767, 4.171, 12.327], [3.63, 6.548, 19.89], [9.855, 2.854, 9.8], [9.182, 4.958, 13.987], [0.046, 6.409, 15.947], [5.404, 7.038, 12.758]]}, "notes_on_the_results": {"known_limit": "Where our DFT code holds a lanthanide's 4f shell in the core, it uses pslibrary's PAW files with an added f projector. That projector was set by agreement with VASP, so a repeat in VASP isn't wholly independent. "}, "run_times": ["melt and quench of 2 cells with the learned potential PET-MAD, 64 runs (163 atoms): 2,611 to 8,496 s each on 4 vCPUs (AMD EPYC, Intel Xeon).", "r²SCAN relaxation in our DFT code, 128 runs (163 atoms): 133 to 1,072 s each on 16 vCPUs (AMD EPYC, Intel Xeon).", "HSE06 single point in our DFT code, 4 runs (163 atoms): 507 to 1,267 s each on 16 vCPUs (AMD EPYC, Intel Xeon)."]}